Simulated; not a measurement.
{"formula": "K3Ta2AsS11", "space_group": "Cc", "property": "elastic stiffness", "method": {"name": "r²SCAN, from the stresses under strains of about 1% with the atoms relaxed, at 0 K", "program": "dft", "known_error": "In our tests of r²SCAN on semiconductors and insulators without moments, the bulk modulus was typically 6% from the measured one (167 crystals), and the shear modulus 4%, mostly too high (57)."}, "notes": ["The constants are the independent ones, in Voigt's notation, with x along a and y in the plane of a and b.", "The first three moduli are a polycrystal's, as Hill's means of Reuss's and Voigt's bounds, and they give the sound speeds and the Debye temperature. The hydrostatic bulk modulus is a single crystal's, in the limit of zero pressure. The minimum conductivity is Cahill's estimate of what vibrations alone would carry in the same solid fully disordered, at high temperature, and isn't the crystal's.", "An elastically stable crystal can still have unstable vibrations.", "The values leave out spin–orbit coupling.", "The remaining notes are on the crystal's structure and ground state.", "The gap in r²SCAN is typically 20 to 30% too narrow, by our tests."], "caution": "The crystal's structure or ground state is in some doubt; see the notes after the results.", "values": {"bulk_modulus_GPa": 17.4, "shear_modulus_GPa": 10.3, "young_modulus_GPa": 25.8, "poisson_ratio": 0.25, "elastically_stable": true, "elastic_constants_GPa": {"C11": 42.2, "C12": 9.5, "C13": 16.6, "C22": 24.5, "C23": 9.4, "C33": 27.4, "C44": 10.0, "C55": 13.0, "C66": 11.1, "C15": -7.0, "C25": -1.1, "C35": -2.0, "C46": -1.4}, "density_g_per_cm3": 3.47, "hydrostatic_bulk_modulus_GPa": 16.4, "bulk_modulus_bounds_GPa": [16.4, 18.3], "shear_modulus_bounds_GPa": [9.9, 10.7], "universal_anisotropy_index": 0.54, "bulk_over_shear_modulus": 1.69, "young_moduli_along_x_y_z_GPa": [28.9, 20.8, 19.4], "linear_compressibilities_along_x_y_z_per_TPa": [10.9, 29.2, 20.7], "longitudinal_sound_speed_km_per_s": 2.99, "transverse_sound_speed_km_per_s": 1.72, "mean_sound_speed_km_per_s": 1.91, "debye_temperature_K": 193, "minimum_lattice_thermal_conductivity_W_per_m_K": 0.41}, "structure": {"cell": {"a": 14.444, "b": 12.679, "c": 9.607, "beta": 99.81}, "sites": [["K", "4a", 0, 0.0661, 0], ["K", "4a", 0.1236, 0.413, 0.7592], ["K", "4a", 0.2455, 0.0709, 0.6598], ["Ta", "4a", 0.1998, 0.23, 0.2801], ["Ta", "4a", 0.3892, 0.2914, 0.098], ["As", "4a", 0.4626, 0.1496, 0.8344], ["S", "4a", 0.0368, 0.1667, 0.6865], ["S", "4a", 0.0974, 0.3024, 0.0721], ["S", "4a", 0.1176, 0.3488, 0.4263], ["S", "4a", 0.1327, 0.0803, 0.3324], ["S", "4a", 0.2048, 0.2047, 0.0263], ["S", "4a", 0.3028, 0.4562, 0.0386], ["S", "4a", 0.3077, 0.4066, 0.2444], ["S", "4a", 0.3315, 0.2506, 0.4795], ["S", "4a", 0.3668, 0.1666, 0.3103], ["S", "4a", 0.4001, 0.3104, 0.844], ["S", "4a", 0.4066, 0.0993, 0.0324]], "relaxed_in": "r²SCAN", "starting_structure": "a measured one from the Crystallography Open Database"}, "ground_state": {"method": "r²SCAN", "program": "dft", "energy_above_hull_meV_per_atom": 0, "magnetic_order": "none"}, "notes_on_the_results": {"notes": ["The remaining notes are on the crystal's structure and ground state.", "Its volume ends 5% larger than in the measured structure from which it began, which is beyond the usual error."]}, "run_times": {"this_property": ["r²SCAN relaxation in a fixed cell for the elastic constants, 9 runs (34 atoms, 24 k-points): from 48 s (6 steps) to 94 s (7 steps) on 16 vCPUs (AMD EPYC), summing to 11 min."]}}